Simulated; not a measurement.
{"formula": "C24H24MnN6O8S2", "space_group": "P-1", "property": "effective masses", "method": {"name": "r²SCAN+rVV10 without spin–orbit coupling or phonons, as the bare bands' conductivity masses, averaged over each edge's carriers at 300 K", "program": "The DFT code and BoltzTraP2 26.3.1", "known_error": "We have no test on magnets or on bands as narrow as its electrons', whose masses depend strongly on the functional, and whose real carriers often hop as small polarons."}, "notes": ["A carrier's mass is the harmonic mean over directions.", "The distance to the next band is the least at one k-point, among the states within 0.1 eV of the edge.", "A density-of-states mass is that of one band with both spins which would hold as many carriers.", "The moments are held in their order, which a real crystal may have lost at 300 K. Another order, even of nearly the same energy, can halve or double a heavy mass.", "Coordinates of k are in the reciprocal axes of the conventional cell.", "The remaining notes are on the crystal's structure and ground state.", "Without a U, the gap in r²SCAN+rVV10 of a compound with moments on an open d shell can be several times too narrow.", "r²SCAN+rVV10 can choose the wrong magnetic order, or give one to a crystal that really has none."], "caution": "Some of these results are doubtful; see the notes after them.", "values": {"electron_mass_mₑ": 7.5, "electron_masses_by_direction_mₑ": {"at 12° from [101]": 4.0, "at 30° from [1−10]": 12, "at 6° from [110]": 15}, "electron_density_of_states_mass_mₑ": 4.8, "effective_density_of_conduction_states_at_300_K_per_cm3": 2.7e+20, "conduction_bottom_at": "zone-boundary point k = (0.5, −0.5, 0.5)", "distance_to_the_next_conduction_band_of_its_spin_eV": 0.07, "distance_to_the_conduction_bottom_of_the_other_spin_eV": 0.03, "hole_mass_mₑ": 2.0, "hole_masses_by_direction_mₑ": {"at 13° from [101]": 0.77, "at 24° from a": 8.7, "at 7° from b": 16}, "hole_density_of_states_mass_mₑ": 2.1, "effective_density_of_valence_states_at_300_K_per_cm3": 7.7e+19, "valence_top_at": "zone-boundary point k = (0, 0.5, 0)", "distance_to_the_next_valence_band_of_its_spin_eV": 0.43, "distance_to_the_valence_top_of_the_other_spin_eV": 0.6}, "structure": {"cell": {"a": 5.87, "b": 6.904, "c": 15.277, "alpha": 101.48, "beta": 99.14, "gamma": 96.32}, "sites": [["N", "2i", 0.1743, 0.7611, 0.5299], ["N", "2i", 0.2584, 0.2642, 0.0892], ["N", "2i", 0.3868, 0.7423, 0.5492], ["H", "2i", 0.0554, 0.3675, 0.2326], ["H", "2i", 0.1772, 0.3869, 0.0866], ["H", "2i", 0.1801, 0.8621, 0.694], ["H", "2i", 0.2557, 0.3242, 0.5499], ["H", "2i", 0.2151, 0.6729, 0.9675], ["H", "2i", 0.2173, 0.3561, 0.3918], ["H", "2i", 0.2766, 0.8561, 0.2475], ["H", "2i", 0.3912, 0.2704, 0.0539], ["H", "2i", 0.371, 0.7964, 0.0566], ["H", "2i", 0.411, 0.3481, 0.7141], ["H", "2i", 0.3458, 0.8593, 0.8532], ["H", "2i", 0.4317, 0.8686, 0.4103], ["Mn", "1a", 0, 0, 0], ["C", "2i", 0.0754, 0.2504, 0.7422], ["C", "2i", 0.0985, 0.765, 0.4384], ["C", "2i", 0.1406, 0.2882, 0.5952], ["C", "2i", 0.1619, 0.8134, 0.2918], ["C", "2i", 0.2275, 0.2998, 0.6863], ["C", "2i", 0.2228, 0.3181, 0.2491], ["C", "2i", 0.2486, 0.8202, 0.382], ["C", "2i", 0.3137, 0.3131, 0.3378], ["C", "2i", 0.3481, 0.2599, 0.1803], ["C", "2i", 0.3463, 0.8112, 0.7106], ["C", "2i", 0.4387, 0.8089, 0.7991], ["C", "2i", 0.468, 0.747, 0.6409], ["O", "2i", 0.08, 0.4442, 0.9068], ["O", "2i", 0.089, 0.0882, 0.8815], ["O", "2i", 0.277, 0.8115, 1], ["O", "2i", 0.4337, 0.3137, 0.8736], ["S", "2i", 0.1797, 0.2768, 0.859]], "relaxed_in": "r²SCAN+rVV10", "starting_structure": "a measured one from the Crystallography Open Database"}, "ground_state": {"method": "r²SCAN+rVV10", "program": "dft", "energy_above_hull_meV_per_atom": 235, "magnetic_order": "ferromagnetic", "kind_of_order_is_decided_in_this_method": false}, "notes_on_the_results": {"notes": ["The gap of these bands, 1.38 eV, is well under HSE06's, 2.40, so their edges may be other states than the real ones, or have other shapes.", "The remaining notes are on the crystal's structure and ground state.", "Its volume ends 5% smaller than in the measured structure from which it began. The calculation leaves out thermal and zero-point expansion.", "The magnetic order is undecided, since the lowest states are too close to rank with confidence.", "The gap depends on the order: in r²SCAN+rVV10 and on the same k-points, another state, with opposed spins and no net moment, has a gap that is 0.10 eV wider."]}, "run_times": {"this_property": ["r²SCAN+rVV10 single point with band energies, 5 runs (65 atoms, 84 k-points, spin-polarised): from 87 s (bands at 58 k-points) to 3.9 min (bands at 304 k-points) on 16 vCPUs (AMD EPYC), summing to 15 min.", "BoltzTraP2, band interpolation and Boltzmann transport (65 atoms, 5 bands, 586 irreducible k-points): 7 s on 4 vCPUs (Intel Xeon).", "Together these used 4.1 vCPU-hours."]}}